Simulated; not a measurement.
{"formula": "Mn3FeNi12", "space_group": "P4/mmm", "property": "relaxed structure and formation energy", "method": {"name": "r²SCAN", "program": "dft", "known_error": "On magnetic metals in our tests, it missed measured formation enthalpies by 0.08 eV per atom and volumes by 2% on average. Its competing phases and elements may have used any of our builds. Put on one zero, their energies agreed within 0.13 meV per atom in nine of ten, but about one magnetic run in fifty ended in another state."}, "notes": ["A learned potential took the relaxation's first steps, and DFT finished it. No distortion of lower symmetry was looked for, except any that an order of spins or orbitals brings, so the crystal may be unstable against one.", "The hull is built from a list of measured and predicted phases of these elements, in the same method. Most of those were relaxed by a learned potential and then loosely by DFT, which in a few left the potential's cell as it was.", "In our tests the cohesive energies of 22 transition metals missed by 0.4 eV per atom on average, and a compound carries its elements' errors in proportion.", "The states at the Fermi level are averaged over about 0.1 eV.", "A label such as Mn1 counts that element's sites, in the structure's order.", "Our list of phases has no other structure of this formula, so none was compared.", "r²SCAN puts the magnetic metals Cr, Fe and Co too low in energy beside many of their compounds, so one that has been made can seem unstable, most of all where that element is among its competing phases. In our tests, the formation energies of CoSb, Co₂P, Zr₂Co, HfCo₂, FeGe, FeSi and Cr₃Si lay about 0.1 to 0.2 eV per atom above measured ones, but those of Pt's alloys with Cr or Fe (CrPt₃, FePt, FePt₃ and Fe₃Pt) lay about as far below.", "r²SCAN can give a metal moments that are too large, or that the real one lacks, and can choose the wrong order."], "structure": {"cell": {"a": 3.539, "c": 14.16}, "sites": [["Mn", "1a", 0, 0, 0], ["Mn", "2g", 0, 0, 0.2508], ["Fe", "1b", 0, 0, 0.5], ["Ni", "1c", 0.5, 0.5, 0], ["Ni", "1d", 0.5, 0.5, 0.5], ["Ni", "2h", 0.5, 0.5, 0.2521], ["Ni", "4i", 0, 0.5, 0.1257], ["Ni", "4i", 0, 0.5, 0.3782]], "relaxed_in": "r²SCAN", "before_relaxation": {"source": "a calculated one from the Alexandria database", "space_group": "P4/mmm", "cell": {"a": 3.555, "c": 14.294}, "sites": [["Mn", "1a", 0, 0, 0], ["Mn", "2g", 0, 0, 0.2503], ["Fe", "1b", 0, 0, 0.5], ["Ni", "1c", 0.5, 0.5, 0], ["Ni", "1d", 0.5, 0.5, 0.5], ["Ni", "2h", 0.5, 0.5, 0.2514], ["Ni", "4i", 0, 0.5, 0.1254], ["Ni", "4i", 0, 0.5, 0.3775]]}}, "values": {"formation_energy_eV_per_atom": -0.192, "energy_above_hull_meV_per_atom": 0, "cohesive_energy_eV_per_atom": 4.58, "band_gap_eV": 0.0, "states_at_fermi_level_per_eV_per_atom": 0.4, "unenhanced_sommerfeld_coefficient_mJ_per_K2_per_mol_of_atoms": 0.94, "density_g_per_cm3": 8.66, "volume_Å3_per_atom": 11.09, "magnetic_order": "ferromagnetic", "kind_of_order_is_decided_in_this_method": true, "net_moment_μB_per_formula_unit": 21.93, "dimensions_of_bonding": 3, "is_polar": false, "nearest_neighbours_Å": {"Fe–Ni": 2.47, "Ni–Ni": 2.47, "Mn–Ni": 2.5}, "neighbours": {"Mn1 and Mn2": "12 Ni at 2.50 to 2.53 Å [cuboctahedron]", "Fe": "12 Ni (8 at 2.47 and 4 at 2.50 Å) [cuboctahedron]", "Ni1, Ni3 and Ni4": "4 Mn at 2.50 to 2.51 Å and 8 Ni at 2.50 to 2.52 Å [cuboctahedron]", "Ni2": "8 Ni at 2.47 Å and 4 Fe at 2.50 Å [cuboctahedron]", "Ni5": "2 Fe at 2.47 Å, 8 Ni (2 at 2.47, 4 at 2.50 and 2 at 2.51 Å) and 2 Mn at 2.53 Å [cuboctahedron]"}, "shortest_distances_of_other_pairs_Å": {"Mn–Fe": 3.53, "Mn–Mn": 3.54, "Fe–Fe": 3.54}, "lowest_mixture_of_other_formulas": [{"formula": "Mn4FeNi15", "space_group": "P4/mmm", "share_of_atoms": 0.625, "formation_energy_eV_per_atom": -0.194, "structure_is_from": "Alexandria"}, {"formula": "Mn2FeNi9", "space_group": "P4/mmm", "share_of_atoms": 0.375, "formation_energy_eV_per_atom": -0.188, "structure_is_from": "Alexandria"}], "energy_above_that_mixture_meV_per_atom": 0}, "notes_on_the_results": {"notes": ["The formation energy is relative to antiferromagnetic δ-Mn (lower in r²SCAN than its usual form), ferromagnetic bcc Fe and ferromagnetic fcc Ni.", "The relaxed crystal is itself among the listed phases, one from Alexandria."]}, "run_times": {"relaxation_and_ground_state": ["The learned potential PET-OMat, first guess at the structure, which DFT may not use (16 atoms): 9 s on 4 vCPUs (Intel Xeon).", "r²SCAN single point, 9 runs (16 atoms, spin-polarised): from 26 s (50 k-points) to 92 s (196 k-points, light settings) on 4 vCPUs (Intel Xeon), summing to 6.3 min.", "r²SCAN single point, 11 runs (spin-polarised): from 18 s (32 atoms, 100 k-points, light settings) to 99 s (64 atoms, 64 k-points, light settings) on 16 vCPUs, summing to 7.5 min.", "r²SCAN relaxation, 2 runs (16 atoms, 256 k-points, spin-polarised, 4 steps): 19 to 20 s each on 16 vCPUs (AMD EPYC).", "r²SCAN single point with band energies (16 atoms, 1,176 k-points, bands at 141 k-points, spin-polarised): 56 s on 16 vCPUs (AMD EPYC).", "Together these used 2.9 vCPU-hours."]}}